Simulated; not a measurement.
{"material": "amorphous Fe₃₆Co₃₂Ta₂₀W₁₂", "nominal_atomic_percent": {"Co": 32.0, "Fe": 36.0, "Ta": 20.0, "W": 12.0}, "how_its_cells_were_made": "The learned potential PET-OMat-S 1.0 cooled 4 melts of about 100 atoms (starting temperature 2000 to 2300 K) at 16 to 18 K/ps, with its pressure corrected to DFT's, to 45% of their starting temperature, and then to 300 K in a few ps. VASP, in r²SCAN at one k-point, with collinear spin from a ferromagnetic start, then relaxed each glass's atoms and volume at 0 K. So fast a quench leaves more disorder than a real glass has, and the composition may really crystallise or unmix.", "cell": "Number 2 of 4. One cell's values scatter about the glass's.", "atoms_in_the_cell": {"Co": 32, "Fe": 36, "Ta": 20, "W": 12}, "structure": {"method": "A learned potential's quench, relaxed in r²SCAN by VASP.", "cubic_cell_side_angstrom": 10.968, "positions_angstrom": {"Co": [[9.9, 8.65, 7.82], [2.37, 5.91, 9.27], [5.34, 6.44, 3.74], [2.27, 3.41, 8.1], [5.65, 7.22, 7.61], [10.27, 2.86, 4.79], [3.16, 7.58, 7.12], [8.5, 4.14, 10.19], [0.72, 0.83, 3.79], [6.35, 8.51, 2.86], [0.09, 9.32, 3.83], [7.74, 0.55, 3.02], [7.82, 0.06, 9.53], [0.23, 4.08, 6.53], [3.95, 0.76, 8.4], [1.53, 2.04, 5.72], [0.37, 6.15, 10.63], [9.25, 9.25, 10.1], [7.95, 1.83, 0.4], [6.23, 3.52, 10.93], [9.86, 0.57, 0.13], [8.12, 7.86, 1.11], [9.37, 5.71, 1.09], [1.52, 7.52, 3.25], [9.94, 7.08, 3.5], [0.65, 5.64, 1.94], [1.82, 1.05, 7.89], [5.64, 4.62, 2.05], [8.21, 1.9, 6.44], [7.05, 5.79, 0.28], [4.83, 3.15, 8.8], [2.59, 4.03, 5.38]], "Fe": [[3.95, 2.43, 6.57], [9.69, 1.99, 2.49], [3.11, 2.16, 10.14], [7.12, 2.62, 8.81], [7.91, 3.79, 1.64], [1.7, 5.74, 7.07], [8.64, 9.11, 3.19], [5.56, 9.89, 9.71], [6.78, 7.9, 10.02], [9.38, 8.86, 5.6], [4.58, 9.24, 0.86], [7.54, 7.67, 4.89], [3.24, 6.49, 4.98], [10.62, 1.9, 7.13], [4.06, 0.17, 5.86], [8.15, 6.97, 7.26], [10.33, 3.4, 0.59], [10.94, 10.66, 8.89], [9.46, 0.49, 4.68], [10.39, 6.34, 7.24], [5.31, 6.97, 1.24], [1.19, 3.33, 2.97], [0.67, 9.98, 0.09], [3.94, 0.61, 1.23], [10.23, 10.63, 2.17], [9.82, 4.42, 3.01], [4.63, 9.54, 7.53], [5.88, 1.57, 4.96], [9.2, 5.58, 5.23], [3.85, 8.04, 2.9], [9.01, 10.88, 7.31], [2.44, 7.39, 0.66], [3.72, 3.01, 1.56], [6.21, 3.32, 6.68], [2.32, 9.74, 7.64], [0.75, 1.9, 9.78]], "Ta": [[0.99, 8.06, 9.17], [4.17, 5.13, 7.34], [4.32, 4.99, 10.59], [7.18, 10.18, 0.93], [0.76, 5.43, 4.5], [0.05, 4.34, 9.01], [2.12, 9.85, 2.14], [5.56, 1.26, 10.45], [3.15, 5.46, 2.45], [6.61, 5.58, 5.8], [4.08, 7.74, 9.5], [7.12, 10.35, 5.24], [3.17, 1.61, 3.76], [1.33, 1.43, 1.22], [7.78, 3.23, 4.29], [9.11, 6.67, 9.66], [4.98, 10.5, 3.3], [4.86, 3.89, 4.38], [0.46, 10.54, 6.15], [10.65, 8.05, 1.2]], "W": [[6.19, 0.75, 7.55], [1.82, 4.17, 0.25], [5.16, 8.33, 5.36], [9.34, 2.01, 9.17], [6.59, 5.19, 8.8], [7.59, 6.02, 2.89], [0.82, 7.83, 5.87], [2.71, 9.34, 4.86], [2.78, 10.32, 10.17], [8.68, 4.18, 7.39], [7.21, 9.16, 7.7], [5.93, 2.01, 2.26]]}}, "density": {"method": "The volume that VASP's r²SCAN gave after the learned potential's quench.", "known_error": "Against 31 measured amorphous metals it was 3% high on average, and its root-mean-square error in a change was 9%.", "g_per_cm3": 12.2}}